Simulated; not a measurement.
{"formula": "Hg2CdZnS4", "space_group": "I-42m", "property": "point defect", "of": {"defect": "Hg on Cd's site"}, "method": {"name": "r²SCAN supercell at one k-point, searched from several starting structures in PBEsol, corrected for its size, and set against HSE06's band edges", "program": "VASP 6.6.1, with our DFT code for the band edges and the permittivity, and pydefect 0.10.1 for the correction"}, "notes": ["Charges from +2 to −2 were calculated, in a supercell of 48 atoms whose images lie 10.8 Å apart. There, at one mean-value k-point, away from Γ, VASP relaxed 16 defect structures with PBEsol, and then, with r²SCAN, the best at each charge that the defect held. A relaxation stops, often at its first step in the second functional, once it is predicted to gain under 4 meV more in the first or 8 meV in the second, and that gain is counted. One that runs out of steps may have up to 50 meV left. The size correction (after Kumagai and Oba) uses a static permittivity of 12.9 to 16.5 by axis.", "An electron that might trap itself beside it wasn't sought. Only the nearest neighbours are listed, so longer bonds may be left out."], "caution": "The crystal's structure or ground state is in some doubt; see the notes after the results.", "structure": {"cell": {"a": 5.783, "c": 11.514}, "sites": [["Hg", "4d", 0, 0.5, 0.25], ["Cd", "2a", 0, 0, 0], ["Zn", "2b", 0, 0, 0.5], ["S", "8i", 0.2349, 0.2349, 0.3835]], "relaxed_in": "r²SCAN", "starting_structure": "a calculated one from the Alexandria database"}, "values": {"host_band_gap_eV": 1.37, "stable_charges": [0], "transition_levels": [], "formation_energy_with_fermi_level_at_valence_band_top_eV": {"+2": 0.12, "0": 0.06}, "formation_energy_with_fermi_level_in_mid_gap_eV": 0.06, "growth_for_these_energies": {"favours_the_defect": "most", "chemical_potentials_from_elements_at_0_K_eV": {"Hg": 0.0, "Cd": -1.14}, "in_equilibrium_with": ["the phases into which the crystal would decompose, in its place", "solid CdS from the Materials Project", "solid HgS from the Materials Project"]}}, "ground_state": {"method": "r²SCAN", "program": "our DFT code", "energy_above_hull_meV_per_atom": 24, "magnetic_order": "none"}, "repeats": [{"of": "the study of a defect", "report": ["With r²SCAN, our DFT code recomputed the charge states that are stable or nearly so, on VASP's structures, with its own PAW files and elemental energies. The conditions of growth, the permittivity and HSE06's shift of the band edges weren't recomputed. Our DFT code's orbitals weren't examined, so VASP's runs decide which states count, and which of them move with a band edge. VASP's values are in brackets. Counting from the valence-band top, it has no level in the gap. The defect's formation energy in mid-gap is 0.05 eV (0.06 eV).", "VASP finds no donor level, and the states that our DFT code repeated give none. VASP finds no acceptor level, and the states that our DFT code repeated give none."], "run_times": {"this_calculation": ["Our DFT code, r²SCAN single point, 3 runs (48 atoms, 1 k-point): from 13 s to 19 s (charged cell) on 4 vCPUs (AMD EPYC), summing to 51 s.", "pydefect, finite-size charge corrections: 2 s on 4 vCPUs (AMD EPYC).", "Our DFT code, r²SCAN single point with band energies (8 atoms, 5×5×5 k-mesh, bands at 26 k-points): 11 s on 4 vCPUs (AMD EPYC).", "Together these used 4.3 vCPU-minutes."]}}], "notes_on_the_results": {"notes": ["Aligned by the mean electrostatic potential, HSE06's valence-band top lies 0.37 eV below r²SCAN's, and its conduction-band bottom 0.24 eV above r²SCAN's, whose gap is 0.76 eV with the supercell's settings. These values leave out spin–orbit coupling, which hardly changes the ground state's gap. Unless it is said below, a deep level stays put while those edges move, so its depth changes by that edge's shift.", "The defect is neutral at every Fermi level, with no level in the gap. No positive state was found to be stable in the gap (though the crossing (+2/0) lies only 0.03 eV inside the valence band).", "At a charge of 0, it has 4 S at 2.57 Å, where Cd had 4 S at 2.55 Å.", "At a charge of +2 it or the atoms near it can rearrange, but the best such structure that was found misses being stable by 0.06 eV where it comes nearest: it has 3 S at 2.38 to 2.85 Å, where Cd had 4 S at 2.55 Å (of which 1 S is now 2.92 Å away), and lies 1.0 Å off the site, and 2 S atoms have moved 1.0 Å off their sites, and two S have formed a bond of 2.11 Å.", "These energies put the crystal 24 meV per atom above its competing phases of other formulas, which is within the functional's error, so it is taken as level with them, which narrows the chemical potentials' range or fixes them.", "The remaining notes are on the crystal's structure and ground state.", "Without spin–orbit coupling, a narrow gap in r²SCAN of a compound of Sb, Te, Hg or Tl can be too wide as well as too narrow."], "on_the_method": {"known_error": "This sort of defect wasn't checked systematically, but donors' levels deeper than 0.1 eV were 0.4 eV from measured ones on average, and anion vacancies' 0.6 eV; formation energies were 0.5 eV off for Schottky and Frenkel pairs, nearly all in halides, and a like calculation of neutral oxygen vacancies was 0.8 eV off."}}, "run_times": {"this_property": ["Our DFT code, HSE06 single point (8 atoms, 75 k-points): 32 s on 16 vCPUs (AMD EPYC).", "Our DFT code, r²SCAN single point with band energies (8 atoms, 5×5×5 k-mesh, bands at 4 k-points): 8 s on 4 vCPUs (AMD EPYC).", "Our DFT code, r²SCAN DFPT Γ-point phonons, permittivity and Born charges with their ground state (8 atoms, 200 k-points, further k-points of its own for the field's response): 52 s on 16 vCPUs (AMD EPYC).", "pydefect, finite-size charge corrections, 13 runs: 2 to 3 s each on 4 vCPUs (AMD EPYC), summing to 34 s.", "Its runs, timed or not, include those on the perfect crystal, and any on an element, but not those behind its hull of competing phases."]}}